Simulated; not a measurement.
{"property": "how strain changes a hop's barrier", "host": "silicon", "formula": "Si", "defect": "an interstitial Br", "symbol": "Br_i", "method": "Plane-wave PAW DFT, in a supercell of 256 sites with one k-point away from Γ, Gaussian smearing of 0.01 eV and no symmetry, at 0 K and without vibrations, dispersion or spin–orbit coupling. The starts are the lowest form and the highest saddle of the lowest path for long-range travel that a search with elastic bands had found in r²SCAN, without strain and with an older build. r²SCAN relaxed the atoms to 0.005 eV/Å without strain, and to 0.01 at each strain of the series. The saddle, to twice those forces, came from a minimum-mode search that tested its curvature and order once but not its ends, and was mostly followed by relaxations across that mode and our own Newton steps along it. HSE06 and PBEsol each moved the atoms again, without strain. Each method has its own lattice and elastic constants, and its cutoff's middle is 450 eV in r²SCAN, 390 eV in HSE06 and 390 eV in PBEsol. Each relaxed cell was searched for lower electronic states. A strained one starts from the unstrained structure and magnetic order, so another form may come lower under strain. Dipoles come from the stress less the perfect supercell's, averaged over the defect's own symmetry. Charged formation energies have Kumagai and Oba's correction, with r²SCAN's static permittivity and its slope in the strain. Their dipoles take the band edge's own slope, in place of the program's estimated offset. A barrier is a plain difference of energies.", "known_error": "This kind missed its check against measurements. The main methods missed five measured migration volumes, all small, by 93% of their mean size on average. Only one was in a host with a gap, germanium, where r²SCAN has the right sign but over twice the size. No saddle's anisotropy was checked. A migration volume can depend on the supercell's size, mostly in oxides and Ge. In r²SCAN a larger supercell changed 13 of 77 migration volumes by over 10% and 0.5 Å³, with a median of 19% among those. Ten of them were among the 32 in oxides, and two among the five in Ge.", "definitions": "Strain and stress are positive in tension. The conventional cell's a lies along x and its b in the plane of x and y, and tensors are listed as xx, yy, zz, yz, xz and xy. The elastic dipole is minus the formation energy's slope in the strain, with the atoms' chemical potentials fixed. The relaxation volume is that energy's slope in the pressure, where 1 Å³ is 6.24 meV/GPa. It's the crystal's change of volume at a fixed number of sites. An atom's listed neighbours are only its nearest, and may leave out bonds that are over about a tenth longer. A charged defect's values depend on where its electrons go, and have the Fermi level tied to the valence band's top unless they name the conduction band. Where a strain splits either edge, dipoles and slopes take its mean. The barrier is the saddle's energy over the lowest form's, which needn't lie beside it, and leaves out the defect's formation. The migration dipole is the saddle's less the mean over the lowest form's orientations, and a positive migration volume means that pressure raises the barrier. Under biaxial strain the crystal is a film on the named plane with a free face, and under uniaxial stress a bar along the named direction with free sides, both by linear elasticity. Slopes are for the printed orientation under each equivalent plane or direction. The series takes at each sign the one that lowers the energy most, as if the defect could turn, and does so for the form and the saddle separately, so it gives the easiest copy of this hop, which needn't be enough for long-range travel. The barrier's slopes hold only while a strain splits the lowest form's orientations by less than kT.", "notes": ["By the search, a change of spin on the way could lower the barrier.", "Another form lay within 0.15 eV of the lowest, and could fall below it under strain.", "This charge needn't be the stable one at a given Fermi level.", "In r²SCAN the search for lower electronic states lowered the saddle by 0.20 eV, and the values are for that lower state."], "host_crystal": {"space_group": "Fd-3m", "a_b_c_Å": {"r²SCAN": [5.444, 5.444, 5.444], "HSE06": [5.439, 5.439, 5.439], "PBEsol": [5.432, 5.432, 5.432]}, "volume_per_atom_Å3": {"r²SCAN": 20.17, "HSE06": 20.11, "PBEsol": 20.04}, "bulk_modulus_GPa": {"r²SCAN": 97, "HSE06": 98, "PBEsol": 94}, "elastic_constants_in_r²SCAN_GPa": {"C11": 168, "C12": 61, "C44": 81}, "band_gap_eV": {"r²SCAN": 0.77, "HSE06": 1.14, "PBEsol": 0.47}, "gap_under_pressure_meV_per_GPa": {"r²SCAN": -17.7, "HSE06": -17.8, "PBEsol": -18.8}}, "lowest_form": {"charge": 1, "net_spin_μB": 0, "structure_in_r²SCAN": {"point_group_within_0.04_Å": "2", "in_words": "One Br lies between the sites, with 2 Si at 2.27 Å. One Si has 1 Br at 2.27 Å and 3 Si at 2.30 to 2.39 Å, and lies 0.92 Å from a site of Si, which in the perfect crystal has 4 neighbours at a mean 2.36 Å. The host's other largest moves are Si by 0.91 Å, Si by 0.35 Å and Si by 0.35 Å.", "nearest_atoms_Å": ["Si -0.91 -0.61 -0.29", "Br 0.91 0.61 0.29", "Si 1.49 1.84 2.11", "Si -1.84 -1.55 1.60", "Si -1.90 1.25 -1.31", "Si 0.92 -1.68 -1.40", "Si 2.60 2.90 0.28"]}, "elastic_dipole_eV": {"r²SCAN": [15.0, 14.5, 15.0, 8.6, 7.1, 8.6], "HSE06": [14.6, 14.3, 14.6, 8.4, 6.9, 8.4], "PBEsol": [13.1, 12.5, 13.1, 7.4, 6.1, 7.4]}, "relaxation_volume_Å3": {"r²SCAN": 24.6, "HSE06": 23.7, "PBEsol": 22.1}, "relaxation_volume_with_the_Fermi_level_at_the_conduction_band_Å3": {"r²SCAN": 21.7, "HSE06": 20.8, "PBEsol": 19.1}}, "saddle": {"charge": 1, "net_spin_μB": 0, "structure_in_r²SCAN": {"point_group_within_0.04_Å": "mm2", "in_words": "One Br lies between the sites, with 1 Si at 2.25 Å and 2 Si at 2.52 Å. One Si has 1 Br at 2.25 Å and 2 Si at 2.26 Å, and lies 0.96 Å from a site of Si, which in the perfect crystal has 4 neighbours at a mean 2.36 Å. The host's other largest moves are Si by 0.68 Å, Si by 0.67 Å, Si by 0.35 Å and Si by 0.35 Å. The largest moments, in μB, are -0.45 on Si, 0.21 on Si and 0.21 on Si.", "nearest_atoms_Å": ["Si -1.12 0.00 0.00", "Br 1.12 0.00 0.00", "Si -1.78 1.53 -1.53", "Si -1.78 -1.53 1.53", "Si 1.58 -1.76 -1.76", "Si 1.58 1.75 1.75"]}, "elastic_dipole_eV": {"r²SCAN": [22.6, 13.8, 13.8, 3.8, 0.0, 0.0], "HSE06": [22.2, 13.6, 13.6, 3.5, 0.0, 0.0], "PBEsol": [19.9, 11.8, 11.8, 2.9, 0.0, 0.0]}, "relaxation_volume_Å3": {"r²SCAN": 27.7, "HSE06": 26.9, "PBEsol": 24.8}, "relaxation_volume_with_the_Fermi_level_at_the_conduction_band_Å3": {"r²SCAN": 24.9, "HSE06": 24.0, "PBEsol": 21.8}}, "hop": {"largest_moves_between_its_ends": "Si by (0.0, 1.0, 1.0) Å and Br by (0.0, -0.8, -0.8) Å", "barrier_eV": {"r²SCAN": 1.56, "HSE06": 1.75, "PBEsol": 1.56}, "migration_dipole_eV": {"r²SCAN": [7.8, -1.0, -1.0, 3.8, 0.0, 0.0], "HSE06": [7.7, -0.9, -0.9, 3.5, 0.0, 0.0], "PBEsol": [7.0, -1.1, -1.1, 2.9, 0.0, 0.0]}, "migration_volume_Å3": {"r²SCAN": 3.1, "HSE06": 3.2, "PBEsol": 2.7}, "slopes_of_the_barrier": {"meV_per_%_of_biaxial_strain": {"(0 0 1), (0 1 0)": {"r²SCAN": -75, "HSE06": -75, "PBEsol": -67}, "(1 0 0)": {"r²SCAN": 78, "HSE06": 76, "PBEsol": 78}}, "meV_per_%_of_strain_under_uniaxial_stress": {"[1 1 0], [1 -1 0], [1 0 -1], [1 0 1]": {"r²SCAN": -35, "HSE06": -35, "PBEsol": -31}, "[0 1 1]": {"r²SCAN": -4, "HSE06": -2, "PBEsol": 5}, "[0 1 -1]": {"r²SCAN": 77, "HSE06": 73, "PBEsol": 67}}}, "classical_rates_with_an_assumed_prefactor_of_1e13_per_s": {"at_400_°C": {"log10_of_hops_per_s": {"r²SCAN": 1.3, "HSE06": -0.1, "PBEsol": 1.3}, "factor_at_1_GPa_of_pressure": {"r²SCAN": 0.71, "HSE06": 0.71, "PBEsol": 0.75}, "range_of_the_methods_in_decades": 1.4}, "at_1000_°C": {"log10_of_hops_per_s": {"r²SCAN": 6.8, "HSE06": 6.1, "PBEsol": 6.8}, "factor_at_1_GPa_of_pressure": {"r²SCAN": 0.84, "HSE06": 0.83, "PBEsol": 0.86}, "range_of_the_methods_in_decades": 0.8}}}, "agreement_of_the_methods": "Each of the defect's volumes and slopes has 3 methods. Of the 9 that aren't close to zero, they agree on every sign, and their range is a median 11% of the largest size.", "series_in_r²SCAN": {"hydrostatic_pressure": {"volume_change_%": [-1.5, 0.0, 1.5], "pressure_GPa": [1.5, 0.0, -1.4], "lowest_form": {"mean_distance_from_Br_to_its_2_nearest_Si_Å": [2.268, 2.272, 2.276]}, "saddle": {"mean_distance_from_Br_to_its_1_nearest_Si_Å": [2.246, 2.251, 2.255]}, "barrier_eV": [1.589, 1.56, 1.531]}, "biaxial_strain_on_(0 0 1)_unless_another_is_named": {"strain_%": [-2.0, -1.0, 0.0, 1.0, 2.0], "stress_GPa": [-3.91, -1.9, 0.0, 1.78, 3.46], "volume_change_per_unit_strain": 1.27, "lowest_form": {"plane": ["(0 0 1)", "(0 0 1)", null, "(0 1 0)", "(0 1 0)"], "mean_distance_from_Br_to_its_2_nearest_Si_Å": [2.269, 2.27, 2.272, 2.276, 2.281]}, "saddle": {"plane": ["(1 0 0)", "(1 0 0)", null, "(0 0 1)", "(0 0 1)"], "mean_distance_from_Br_to_its_1_nearest_Si_Å": [2.25, 2.25, 2.251, 2.257, 2.263]}, "barrier_eV": [1.391, 1.48, 1.56, 1.487, 1.411]}, "uniaxial_stress_along_[1 1 0]_unless_another_is_named": {"strain_%": [-1.0, 0.0, 1.0], "stress_GPa": [-1.76, 0.0, 1.69], "volume_change_per_unit_strain": 0.59, "lowest_form": {"direction": ["[1 -1 0]", null, "[1 1 0]"], "mean_distance_from_Br_to_its_2_nearest_Si_Å": [2.272, 2.272, 2.275]}, "saddle": {"direction": ["[0 1 -1]", null, "[1 1 0]"], "mean_distance_from_Br_to_its_1_nearest_Si_Å": [2.249, 2.251, 2.254]}, "barrier_eV": [1.575, 1.56, 1.603]}}, "run_times": ["r²SCAN relaxation and search for lower states of the perfect supercell, in the DFT code (256 atoms): 158 s on 16 vCPUs (AMD EPYC).", "r²SCAN relaxation and search for lower states, in the DFT code (257 atoms): 151 s on 16 vCPUs (AMD EPYC).", "r²SCAN relaxations and searches for lower states under strain of the perfect supercell, in the DFT code, 7 runs (256 atoms): 170 to 340 s each on 16 vCPUs (AMD EPYC).", "r²SCAN relaxations and searches for lower states under strain, in the DFT code (257 atoms): 1,266 s on 16 vCPUs (AMD EPYC).", "r²SCAN saddle search and search for lower states, in the DFT code (257 atoms): 4,474 s on 16 vCPUs (AMD EPYC).", "r²SCAN saddle searches and searches for lower states under strain, in the DFT code (257 atoms): 5,535 s on 16 vCPUs (AMD EPYC).", "HSE06 relaxation and search for lower states of the perfect supercell, in the DFT code (256 atoms): 30 s on one H200.", "HSE06 relaxation and search for lower states, in the DFT code (257 atoms): 37 s on one H200.", "HSE06 saddle search and search for lower states, in the DFT code (257 atoms): 52 s on one H200.", "PBEsol relaxation and search for lower states of the perfect supercell, in the DFT code (256 atoms): 60 s on 16 vCPUs (AMD EPYC).", "PBEsol relaxation and search for lower states, in the DFT code (257 atoms): 130 s on 16 vCPUs (AMD EPYC).", "PBEsol saddle search and search for lower states, in the DFT code (257 atoms): 298 s on 16 vCPUs (AMD EPYC)."]}